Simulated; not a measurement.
{"formula": "CaCrGe3", "space_group": "P6_3/mmc", "property": "optical response and colour of a metal", "method": {"name": "r²SCAN", "program": "dft", "known_error": "In our tests on 21 metals, its reflectance near 633 nm missed the measured one by 4 percentage points in the median, but by 19 to 28 in copper, TiN and AuAl₂, and in an earlier test by 38 in VN."}, "notes": ["The spectrum is that of independent particles, without local fields or spin–orbit coupling. The free electrons' damping isn't calculated, but taken as 0.1 eV. The transitions between bands are smeared by 0.1 eV, and their lifetimes, which would smooth peaks and dips, are left out.", "A reflectance is a flat surface's at normal incidence, and the colour is that of its mirror reflection in daylight. They and ε are means over polarisations. The film is free-standing and has that mean ε, and the sunlight is AM1.5G. The sphere is far smaller than the wavelength, and a value for a range is a mean over photon energy.", "These are the figures of the magnetic order that is given, and can change much with that order. The plasma energy and colour can be far off if the moments are false.", "The remaining notes are on the crystal's structure and ground state.", "r²SCAN puts the magnetic metals Cr, Fe and Co too low in energy beside many of their compounds, so one that has been made can seem unstable, most of all where that element is among its competing phases.", "r²SCAN can give a metal moments that are too large, or that the real one lacks, and can choose the wrong order."], "caution": "Some of these results are doubtful; see the notes after them.", "structure": {"cell": {"a": 6.145, "c": 5.761}, "sites": [["Ca", "2c", "1/3", "2/3", 0.25], ["Cr", "2a", 0, 0, 0], ["Ge", "6h", 0.8034, 0.6068, 0.25]], "relaxed_in": "r²SCAN", "starting_structure": "a calculated one from the Alexandria database"}, "values": {"unscreened_plasma_energy_of_free_electrons_eV": null, "polarisation_of_plasmon_and_onset": "none, as they are those of the mean ε", "lowest_plasmon_eV": null, "interband_onset_eV": null, "reflectance_percent": {"450 nm": 54, "550 nm": 55, "633 nm": 54, "650 nm": 55}, "permittivity_at_633_nm": {"ε1": 16, "ε2": 28}, "interband_ε2": {"0.5 eV": 9.2, "0.75 eV": 9.1, "1 eV": 7.9, "1.25 eV": 16, "1.5 eV": 27, "2 eV": 28, "3 eV": 25, "5 eV": 8.8}, "colour_CIELAB": {"L*": 79, "a*": -1, "b*": 1, "C*": 1}, "sunlight_absorbed_by_an_opaque_piece_percent": 47, "daylight_through_a_10_nm_film_percent": 15, "width_of_hyperbolic_range_eV": 0.0, "absorption_of_a_small_sphere_in_water_um2_per_um3": {"400 to 700 nm": 8.7, "700 to 1350 nm": 1.9}, "mean_interband_ε2_from_800_to_2500_nm": 13}, "ground_state": {"method": "r²SCAN", "program": "dft", "energy_above_hull_meV_per_atom": 10, "magnetic_order": "antiferromagnetic"}, "notes_on_the_results": {"notes": ["In this method it is a semimetal, whose few free carriers depend on how the Fermi level is smeared. Their plasma energy comes out about 0.9 eV (1.1 across c and 0.6 along c), which is too rough to count as a value, and the plasmon gets none either.", "Up to 8 eV, the mean ε₂ of the transitions between bands has a local peak of 29 at 1.8 eV. It is already over 1 at 0.3 eV, the lowest energy that is looked at, so no onset is given.", "The absorption of a small sphere of it in water has no strong, clear peak between 0.5 and 5 eV, but rises to 58 μm² per μm³ by 5 eV. The sphere's plasmon needs ε₁ near −3.5 and a small ε₂.", "From 2.97 eV to 3.10 eV, ε₁ is negative for one polarisation and positive for another. But to count as hyperbolic it has to be larger in size than ε₂ in both, and no such range is 0.05 eV wide. Within that stretch it comes nearest at 3.02 eV, where ε is 1.9 + 26i across c and −1.6 + 22i along c."]}, "run_times": {"this_property": ["r²SCAN single point with independent-particle optics (10 atoms, 576 k-points, 142 bands, k·p interpolation between the k-points, spin-polarised): 61 s on 16 vCPUs (AMD EPYC)."]}}